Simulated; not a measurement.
{"formula": "V4O7F5", "space_group": "P1", "property": "band gap and magnetic moments under pressure", "method": {"name": "r²SCAN+U (U = 1 eV on V), from cells of slightly less and more volume with the shape and atoms relaxed, at 0 K", "program": "dft", "known_error": "In our tests of r²SCAN on nine mostly stiff crystals without moments, the gap's dE/d ln V was on average 1.0 eV from the measured one and its dE/dP 7 meV per GPa, though a soft crystal's error per GPa can be many times that, and those tests say nothing of a magnet's slopes."}, "notes": ["The remaining notes are on the crystal's structure and ground state.", "r²SCAN+U can choose the wrong magnetic order, or give one to a crystal that really has none.", "A U can give moments to a compound with one d electron that really has none, as it does the metal SrVO₃, and VO₂, whose ions really pair."], "caution": "Some of these results are doubtful; see the notes after them.", "values": {"gap_slope_with_pressure_meV_per_GPa": -29.4, "gap_slope_with_log_volume_eV": 0.88, "least_direct_gap_slope_with_log_volume_eV": 0.76, "log_moment_slope_with_log_volume": 0.09, "hydrostatic_bulk_modulus_GPa": 30.0}, "structure": {"cell": {"a": 5.091, "b": 5.256, "c": 8.729, "alpha": 73.72, "beta": 89.47, "gamma": 61.03}, "sites": [["V", "1a", 0, 0, 0], ["V", "1a", 0.1952, 0.4976, 0.7478], ["V", "1a", 0.5177, 0.9959, 0.5021], ["V", "1a", 0.771, 0.4743, 0.2517], ["O", "1a", 0.047, 0.6886, 0.873], ["O", "1a", 0.0916, 0.1857, 0.8403], ["O", "1a", 0.4696, 0.18, 0.6319], ["O", "1a", 0.5851, 0.1933, 0.3425], ["O", "1a", 0.9164, 0.6867, 0.1732], ["O", "1a", 0.9252, 0.6857, 0.5861], ["O", "1a", 0.9575, 0.1927, 0.1254], ["F", "1a", 0.0856, 0.1818, 0.4356], ["F", "1a", 0.4104, 0.6896, 0.0861], ["F", "1a", 0.4362, 0.6675, 0.6795], ["F", "1a", 0.5273, 0.6989, 0.3853], ["F", "1a", 0.5924, 0.1772, 0.9278]], "relaxed_in": "r²SCAN+U (U = 1 eV on V)", "starting_structure": "a calculated one from the Materials Project"}, "ground_state": {"method": "r²SCAN+U", "program": "dft", "energy_above_hull_meV_per_atom": 17, "band_gap_eV": 1.41, "magnetic_order": "antiferromagnetic"}, "notes_on_the_results": {"notes": ["With 2% less and more volume (steps of 0.02 in ln V), and the shape and atoms relaxed, in the same magnetic order, the pressure changes by +0.64 and −0.57 GPa, which is a bulk modulus of 30.0 GPa. Each 1% of volume changes a by 0.48%, b by 0.20% and c by 0.47%, and the angles too.", "The r²SCAN+U gap changes by −18 meV when squeezed and by +17 meV when stretched, so dE/d ln V is 0.88 eV and dE/dP is −29.4 meV per GPa.", "The least direct gap changes by −16 meV when squeezed and by +15 meV when stretched, so its dE/d ln V is 0.76 eV and its dE/dP is −25.5 meV per GPa.", "The integral of the spin density's size, which is 0.10 μB per atom, changes by −0.18% when squeezed and by +0.20% when stretched, so d ln m/d ln V is 0.09.", "A slope of under 1 eV in the volume is within the method's error, so even its sign is unsure.", "The remaining notes are on the crystal's structure and ground state.", "Another structure of this formula, one from the Materials Project in space group P1 too but with its atoms arranged differently, lies 6 meV per atom below the crystal."]}, "run_times": {"this_property": ["r²SCAN+U relaxation in a fixed cell, 9 runs (32 atoms, 112 k-points, spin-polarised): from 2.4 min (7 steps) to 5.4 min (8 steps) on 16 vCPUs, summing to 31 min.", "r²SCAN+U single point with band energies, 3 runs (32 atoms, 112 k-points, bands at 68 k-points, spin-polarised): 73 s to 1.7 min each on 16 vCPUs, summing to 4.4 min.", "Together these used 9.4 vCPU-hours."]}}